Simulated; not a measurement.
{"formula": "ZnSn2O5", "space_group": "Cmcm", "property": "doping limits", "method": {"name": "r²SCAN supercells of the charged native defects, at one k-point, corrected for their size, and set against HSE06's band edges", "program": "VASP 6.6.1, with our DFT code for the band edges and the permittivity, and pydefect 0.10.1 for the correction", "known_error": "Where two crystals' limits differed by 0.75 eV or more, the one with the lower value had reached the higher measured carrier density in 26 of 26 p-type pairs, mostly against three oxides, and 36 of 47 n-type ones, and in wide gaps the limits can be too hopeful by 0.7 eV or more."}, "notes": ["The limits are from vacancies of Zn, Sn and O; interstitial Zn, Sn and O; the antisites O on Zn, O on Sn, Zn on O, Sn on O, Sn on Zn and Zn on Sn. Net charges are in brackets, with any spin. With its electrons paired, each is taken at its usual charges, or, if it has none, at growing charges of both signs, up to one that is too great for it, and beyond 4 only as far as its ions' full charges lead. Unpaired electrons are tried where one of those states has a level for them. A listed state needn't be the defect's stable one anywhere in the gap, and at a high charge may include carriers that the host traps beside it. The supercell has 80 atoms, and its images lie 10.3 Å apart. There, at one mean-value k-point, away from Γ, VASP relaxed 91 defect structures with PBEsol, and then, with r²SCAN, each defect's best at each charge that it held. A relaxation stops, often at its first step in the second functional, once it is predicted to gain under 4 meV more in the first or 8 meV in the second, and that gain is counted. One that runs out of steps may have up to 50 meV left. The size correction (after Kumagai and Oba) uses a static permittivity of 9.2 to 15.7 by axis.", "A limit is the Fermi level at which the first of these native defects costs nothing, and says nothing of whether a dopant dissolves or is shallow.", "The remaining notes are on the crystal's structure and ground state.", "The gap of an oxide of Zn, Cd, In or tetravalent Sn in r²SCAN is often half the real one."], "caution": "Some of these results are doubtful; see the notes after them.", "structure": {"cell": {"a": 3.937, "b": 10.326, "c": 10.28}, "sites": [["Zn", "4c", 0, 0.1823, 0.25], ["Sn", "8f", 0, 0.1368, 0.567], ["O", "4c", 0, 0.7752, 0.25], ["O", "8f", 0, 0.0513, 0.1135], ["O", "8f", 0, 0.3076, 0.06]], "relaxed_in": "r²SCAN", "starting_structure": "a calculated one from the Alexandria database"}, "values": {"host_band_gap_eV": 2.74, "p_type_limit_above_valence_band_eV": 1.47, "n_type_limit_below_conduction_band_eV": -0.78, "growth_for_these_limits": "the best for each doping"}, "ground_state": {"method": "r²SCAN", "program": "our DFT code", "energy_above_hull_meV_per_atom": 85, "magnetic_order": "none"}, "notes_on_the_results": {"notes": ["Aligned by the mean electrostatic potential, HSE06's valence-band top lies 0.87 eV below r²SCAN's, and its conduction-band bottom 0.25 eV above r²SCAN's, whose gap is 1.62 eV with the supercell's settings. These values leave out spin–orbit coupling, which hardly changes the ground state's gap. The chemical potentials are bounded by the crystal's competing phases, calculated in our DFT code with r²SCAN at 0 K, and by O₂ at 1000 K and 1 bar, with free energies from CODATA and the NIST-JANAF tables. Any lower form of its own formula is ignored. These energies put the crystal 85 meV per atom above its competing phases of other formulas, so it is taken as level with them, which narrows the chemical potentials' range or fixes them. No growth is in equilibrium with so unstable a crystal. Its own atoms' chemical potentials are on average 0.09 eV higher than those that are used, and one element's may be many times that, which could shift a limit either way.", "p-type limit: 1.47 eV, counted from the valence-band top into the gap. With the Fermi level there, Sn on Zn (2+) costs nothing. This is with chemical potentials, counted from the elements at 0 K, of −2.17 eV for Zn, −3.41 eV for Sn and −1.10 eV for O, in equilibrium with O₂ gas at 1000 K and 1 bar, solid SnO₂ from the Materials Project and solid ZnO from the Materials Project.", "In that growth, with the Fermi level at the valence-band top, the formation energies, in the order in which the donors would pin it, are −2.93 eV for Sn on Zn (2+), −2.83 eV for interstitial Zn (2+), −3.60 eV for interstitial Sn (4+), −3.14 eV for Zn on O (4+), −1.52 eV for the O vacancy (2+), −3.41 eV for Sn on O (6+), −1.61 eV for interstitial Sn (3+, spin 1/2), −1.52 eV for Zn on O (3+, spin 1/2), −2.02 eV for Sn on O (5+, spin 1/2), −1.50 eV for Sn on O (4+), −0.48 eV for interstitial Sn (2+), 0.01 eV for Zn on O (2+), 0.43 eV for Sn on O (3+, spin 1/2), 0.52 eV for the O vacancy (+, spin 1/2) and 1.98 eV for Sn on O (2+). Sn on Zn (2+) has 6 O at 2.00 to 2.18 Å, where Zn had 6 O at 1.95 to 2.34 Å.", "n-type limit: −0.78 eV, counted from the conduction-band bottom into the gap, and so inside the band. Only with the Fermi level there would Zn on Sn (2−) cost nothing. This is with chemical potentials, counted from the elements at 0 K, of −0.47 eV for Zn, 0.00 eV for Sn and −2.80 eV for O, in equilibrium with elemental Sn, solid SnO₂ from the Materials Project and solid ZnO from the Materials Project.", "In that growth, with the Fermi level at the conduction-band bottom, the formation energies, in the order in which the acceptors would pin it, are 1.56 eV for Zn on Sn (2−), 2.47 eV for interstitial O (2−), 2.79 eV for the Zn vacancy (2−), 6.87 eV for the Sn vacancy (4−), 6.91 eV for the Sn vacancy (3−, spin 1/2), 2.59 eV for Zn on Sn (−, spin 1/2), 7.50 eV for O on Zn (2−), 3.86 eV for interstitial O (−, spin 1/2), 3.92 eV for the Zn vacancy (−, spin 1/2), 10.13 eV for O on Sn (2−), 7.11 eV for O on Zn (−, spin 1/2) and 10.86 eV for O on Sn (−, spin 1/2). Where a defect costs more at a greater charge, by these energies it never takes that charge with the Fermi level in the gap. For O on Sn (4−) there is only a rough estimate from PBEsol, by which it would pin the Fermi level later. Zn on Sn (2−) has 5 O at 1.94 to 2.16 Å, where Sn had 6 O at 2.00 to 2.19 Å (of which 1 O is now 3.03 Å away).", "HSE06 often falls short in a gap this wide. DD-RSH-CAM, a hybrid whose exact exchange follows the crystal's screening in r²SCAN, puts the band edges 4.3 eV apart, by our DFT code and without spin–orbit coupling. In oxides that is often 0.5 eV or more too wide. With its edges in place of HSE06's, the same defects would give a p-type limit of 2.69 eV and an n-type limit of −0.46 eV. In our tests on four oxides and nitrides, published n-type limits lay within about 0.2 eV of DD-RSH-CAM's, and three p-type ones between the two hybrids'.", "O on Zn (2+), O on Zn (+), O on Sn (2+) and O on Sn (+) are left out, since each doesn't hold that charge here, and takes electrons from the valence band or from distant atoms. O on Zn (4−), O on Zn (3−), O on Sn (6−), O on Sn (5−), Zn on O (2−), Zn on O (−), Sn on O (2−) and Sn on O (−) are left out, since each doesn't hold that charge here, and gives electrons to the conduction band or to distant atoms. Whether a defect holds a charge was tested only in PBEsol or r²SCAN, so a state that is left out might be held with the Fermi level between r²SCAN's band edge and HSE06's. The n-type limit lies beyond r²SCAN's own band edge, so such a state could pin the Fermi level sooner. Far inside a band, a charge state that wasn't calculated can form first. So may one that the defect doesn't hold at the band's edge. Such a limit can therefore be too hopeful, by up to about 1 eV."]}, "run_times": {"this_property": ["Our DFT code, r²SCAN single point (16 atoms, 48 k-points): 11 s on 4 vCPUs (Intel Xeon Platinum 8259CL).", "Our DFT code, HSE06 single point with band energies (16 atoms, 81 k-points, bands at 3 k-points): 83 s on 16 vCPUs (Intel Xeon).", "Our DFT code, r²SCAN single point with band energies (16 atoms, 96 k-points, bands at 4 k-points): 12 s on 4 vCPUs (Intel Xeon 6975P-C).", "Our DFT code, r²SCAN DFPT Γ-point phonons, permittivity and Born charges with their ground state (16 atoms, 80 k-points, further k-points of its own for the field's response): 6.0 min on 4 vCPUs (Intel Xeon Platinum 8488C).", "pydefect, finite-size charge corrections, 118 runs: 2 to 4 s each on 4 vCPUs, summing to 5.6 min.", "Our DFT code, r²SCAN DFPT permittivity and Born charges with their ground state (16 atoms, 80 k-points, further k-points of its own for the field's response): 52 s on 16 vCPUs (AMD EPYC).", "Our DFT code, RPA@r²SCAN dielectric matrix at one q-point with its ground state (16 atoms, 3 k-points, 872 empty bands, 150 eV screening cutoff): 14 s on 16 vCPUs (AMD EPYC).", "Our DFT code, DD-RSH-CAM single point (16 atoms, 81 k-points): 69 s on 16 vCPUs (Intel Xeon).", "Our DFT code, DD-RSH-CAM's screened stand-in single point with band energies (16 atoms, 81 k-points, bands at 3 k-points): 78 s on 16 vCPUs (AMD EPYC).", "Its runs, timed or not, include those on the perfect crystal, and any on an element, but not those behind its hull of competing phases."]}}